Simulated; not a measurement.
{"formula": "La6Ru2Ga", "space_group": "C2/m", "property": "Mössbauer parameters", "of": {"nucleus": "99Ru"}, "method": {"name": "r²SCAN", "program": "our DFT code", "known_error": "In our tests its isomer shifts missed 11 measured ones by 0.06 mm/s on average, of a range of 1.9."}, "notes": ["The parameters are for atoms at rest. Velocities are for the γ ray of 89.4 keV. The coupling is eQVzz, for the excited level's tabulated quadrupole moment Q of +231 mb (Stone, IAEA, INDC(NDS)-0833, 2021).", "The isomer shift is against Ru metal, from the density at the nucleus by a straight line that is fitted to the measured shifts of 11 sites. Four of those are complex ions, which we calculated in salts of our own choice. We haven't compared this nucleus's calculated couplings with measured ones."], "values": {"sites": {"Ru": {"isomer_shift_mm_per_s": -0.03, "quadrupole_coupling_mm_per_s": 1.19, "Vzz_1e21_V_per_m2": 15.3, "asymmetry": 0.2, "Vzz_axis": "along c (towards a neighbouring La)"}}}, "structure": {"cell": {"a": 10.462, "b": 5.287, "c": 9.271, "beta": 98.23}, "sites": [["La", "4i", 0.0633, 0, 0.3428], ["La", "4i", 0.3104, 0, 0.887], ["La", "4i", 0.3785, 0, 0.3376], ["Ru", "4i", 0.2772, 0, 0.6204], ["Ga", "2a", 0, 0, 0]], "relaxed_in": "r²SCAN", "starting_structure": "a calculated one from the Alexandria database"}, "ground_state": {"method": "r²SCAN", "program": "our DFT code", "energy_above_hull_meV_per_atom": 70, "magnetic_order": "none"}, "repeats": [{"of": "a Mössbauer calculation", "report": ["Mössbauer parameters of ⁹⁹Ru, by VASP in r²SCAN, for the crystal at rest and without moments. Every atom is held where it was in our DFT code's calculation of the quadrupole splitting.", "Ru: quadrupole coupling eQVzz +1.19 mm/s, from Vzz = +15.4 along c (towards a neighbouring La) and η = 0.21.", "Vzz is in 10²¹ V/m², and the coupling is for Q = +231 mb, which is the excited level's.", "By ABINIT in r²SCAN, with every atom held where it was in our DFT code's calculation, the isomer shift of ⁹⁹Ru is −0.07 mm/s at Ru. ABINIT freezes the core electrons, so it has a straight-line calibration of its own, which misses 11 measured sites by 0.06 mm/s on average.", "ABINIT's shift is for our DFT code's structure, and comes from a line of its own, fitted to nearly the same measured crystals. The number of sites follows from the structure, which the repeat holds, so it isn't checked."]}], "notes_on_the_results": {"notes": ["By Löwdin's projections, Ru's d orbitals hold 7.42 electrons, and dxy + dx²−y² − (dxz + dyz)/2 − dz² is +0.13, with z along the axis of Vzz. These counts move charge from anions to cations, so they compare only between sites with like neighbours, and to about 0.03 electron. A positive imbalance makes Vzz more positive, but uneven p orbitals, which aren't counted, often outweigh it."]}, "run_times": {"this_property": ["Our DFT code, r²SCAN single point with electric field gradients, 2 runs (9 atoms): 23 s (720 k-points) and 51 s (1,620 k-points) on 16 vCPUs (AMD EPYC).", "Our DFT code, r²SCAN single point (9 atoms, 384 k-points): 19 s on 16 vCPUs (AMD EPYC).", "Together these used 25 vCPU-minutes."]}}